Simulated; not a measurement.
{"formula": "BaCrN3", "space_group": "P2_1/m", "property": "surface energy and work function", "of": {"face": "(1 0 0)", "termination": "half a plane of N, with Ba at 0.43 Å beneath it as cut"}, "method": {"name": "r²SCAN on a slab", "program": "dft"}, "notes": ["The cut leaves half of one plane on each side, and a face that ends in a whole plane can have very different values.", "The cut breaks 27.0 Ba–N (2.94 to 3.22 Å) and 5.4 N–N (1.29 Å) bonds per nm², for the two new faces together.", "The slab is bare and stoichiometric. A learned potential (PET-OMat) chose its cut and starting positions, from which r²SCAN relaxed it.", "The remaining notes are on the crystal's structure and ground state.", "r²SCAN can give a metal moments that are too large, or that the real one lacks, and can choose the wrong order."], "caution": "Some of these results are doubtful; see the notes after them.", "structure": {"cell": {"a": 4.163, "b": 5.745, "c": 6.444, "beta": 103.3}, "sites": [["Ba", "2e", 0.3882, 0.25, 0.7278], ["Cr", "2e", 0.0819, 0.25, 0.1687], ["N", "2a", 0, 0, 0], ["N", "2e", 0.4941, 0.25, 0.3164], ["N", "2e", 0.8114, 0.25, 0.3687]], "relaxed_in": "r²SCAN", "starting_structure": "a calculated one from the Alexandria database", "slab": {"atoms": 30, "thickness_A": 12.2, "surface_cell": {"a": 5.75, "b": 6.44, "gamma": 90.0}}}, "values": {"surface_energy_J_per_m2": null, "work_function_eV": null}, "ground_state": {"method": "r²SCAN", "program": "dft", "energy_above_hull_meV_per_atom": 50, "magnetic_order": "ferromagnetic"}, "notes_on_the_results": {"notes": ["The slab, or the cell that it's set against, may not have kept the crystal's state of spins and orbitals. So its figures are unreliable, and none is given as a value.", "The remaining notes are on the crystal's structure and ground state.", "The ground state's bands, in r²SCAN, touch or overlap only slightly, and that functional can close a real gap."], "on_the_method": {"known_error": "None applies, since it gives no value."}}, "run_times": {"this_property": ["The learned potential PET-OMat, first guess at the structure, which DFT may not use (10 atoms): 8 s on 4 vCPUs (Intel Xeon).", "The learned potential PET-OMat, screening and relaxations of candidate slabs, 3 runs (at most 96 atoms): from 47 s (1 face) to 5.8 min (12 faces) on 16 vCPUs (AMD EPYC), summing to 8.2 min.", "r²SCAN relaxation in a fixed cell, 5 runs (spin-polarised, cell with vacuum): from 33 s (20 atoms, 63 k-points, 6 steps) to 2.4 min (30 atoms, 42 k-points, 14 steps) on 16 vCPUs (AMD EPYC), summing to 8.2 min.", "r²SCAN single point, 6 runs (spin-polarised): from 26 s (20 atoms, 130 k-points, cell with vacuum) to 1.7 min (30 atoms, 90 k-points, cell with vacuum) on 16 vCPUs, summing to 5.4 min.", "Together these used 5.8 vCPU-hours.", "These runs were for 3 cuts of its faces together."]}}